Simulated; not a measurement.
{"step": "Rh(acac)(cod)* + O* → Rh(cyclo[CH2CH2CHCHCH2CHCHCH])(acac)* + OH*", "covered_by": "O*, 12 in the cell, or 7.6 a nm²", "abbreviations": {"acac": "acetylacetonate, C5H7O2", "cod": "1,5-cyclooctadiene, C8H12"}, "face": "Rh(111)", "about": "Part of a network of reactions for the thermal atomic layer deposition of Rh on itself. The slab was cut from the crystal at rev-vdW-DF2's lattice (a = 3.811 Å), and is 6.6 Å thick, with its lowest 50% of atoms held. In rev-vdW-DF2's tests of this slab with Cl, CO and an adatom, a finer k-mesh than the energies' moved an energy of adsorption by up to 0.01 eV (0.6%), a wider cell (where the site was the same) by 0.04 eV (2.1%), and more held layers by 0.06 eV (3.0%), where the percentages are of those energies' mean size. The clean slab has no moment in rev-vdW-DF2, but r²SCAN+rVV10 has a magnetic state that is 3 meV an atom lower, which isn't used.", "method": "Plane-wave PAW DFT in our DFT code. rev-vdW-DF2 made the structures and vibrations, from starts that learned potentials proposed, and r²SCAN+rVV10, optB88-vdW and RPBE are single points on those structures. optB88-vdW is close kin to rev-vdW-DF2, so their agreement shows little. RPBE has no dispersion, so it binds large fragments too weakly, to the slab and to each other. A star marks what is adsorbed. Energies are electronic, with no zero-point energy unless they say so. PET-MAD ran with D3 dispersion. The slab is Rh100, with its lowest 50 atoms held, in a cell of 1.57 nm² by 27.5 Å, with a dipole correction. Its k-mesh is 2×2 shifted for structures and 3×3 for energies, which are extrapolated from a Gaussian smearing of 0.2 eV. Each energy had a search for lower electronic states. rev-vdW-DF2's also tested for a magnet, and the other methods have spin only where it found one. In a bond or a structure the slab's atoms are marked (s) and the layer's (l), and z is from the slab's highest atom under the layer alone. Atoms count as bonded within 1.22 times the sum of their covalent radii plus 0.1 Å, and hollows of different stacking aren't told apart. Wavenumbers are with the slab held still, so by the reduced mass the stretch of a bond to one of its atoms is too low, by up to about half where that atom is much the lighter. The layer is held still too, so the stretch of a heavy atom's bond to one of its light atoms can be several times too low. The layer's copies are spectators, and whatever the equation names is added to them. Every structure has that same count, which stay whole on the slab but are arranged anew, and its energy is taken against the layer alone, as its own search arranged it, which needn't be the lowest way. What is added can squeeze the spectators into the rest of a small cell, which can cost more than on a wide face at this coverage. Only a metal atom that is added, bare or in a complex, may bond to spectators, and not if one of its ligands is their like. Any other bond to one counts as another species, and so as another step. Whether such a layer would form, or last at a process's temperature, isn't tested here. Each reactant and product is at its lowest found, in a cell of its own with the whole layer. But Rh(acac)(cod)* was sought by landing the free molecule, so a lower form may lie behind a barrier. A path may pass through such a form, and the values still count from the given one.", "the_layer_alone_in_rev-vdW-DF2": {"copies_by_their_bonds": {"O to 3 Rh": 12}}, "search": "The learned potential PET-MAD began 18 scans and 40 guesses with the bonds half made, tried tops in 80 further arrangements of the spectators, and refined the lowest. DFT tried 3 of its lowest paths, and a lower one may exist. Moves between sites, of the spectators too, are taken to be faster than the step.", "known_errors": ["Against 15 barriers of small molecules on Ru, Rh, Ir and NiAl, derived from measurements (three are those of functionals that match molecular beams, one of them RPBE), the mean absolute error was 0.41 eV (46% of the mean size) in rev-vdW-DF2, 0.50 (55%) in r²SCAN+rVV10, 0.35 (39%) in optB88-vdW and 0.16 (18%) in RPBE. On average rev-vdW-DF2 put the 7 from the gas 0.56 eV (77%) too low, the 5 splittings on the surface 0.29 eV (31%) too low and the 3 recombinations 0.28 eV (22%) too high. In rev-vdW-DF2, 29 differences between them of over 0.2 eV (0.87 on average) were 58% off, and 86% had the right sign. So rev-vdW-DF2 missed our pass mark (0.2 eV and 25%, with differences under 50% off and 85% right in sign). RPBE met it. Trends between faces are barely tested. No measured case had a halogen, a precursor or a large ligand, or was on Mo or a silicide.", "In all 26 whole reactions that were checked against tabulated enthalpies (of metal halides, carbonyls and RuO₄), all four methods put the way from the gaseous precursor to the film too far uphill, by a mean 1.6 to 1.9 eV a molecule (47% to 57% of the mean size). Their spread doesn't show this error, and how it's shared among the steps is unknown.", "That check is of clean faces. Among spectators only two values were checked, water's binding among O on Ru and CO's barrier to burning among O on Rh (with 0.44 of a layer, against the measured 0.5), and the mean absolute error was 0.18 eV (20% of the mean size) in rev-vdW-DF2, 0.33 (37%) in r²SCAN+rVV10, 0.18 (21%) in optB88-vdW and 0.27 (30%) in RPBE. These are too few for a pass.", "A lower arrangement may exist. A fragment that is no step's reactant has seldom had such a start.", "Of 161 random states and tops on covered faces, a search twice as long from another seed found one lower by over 0.1 eV for 29 (18%), by 1.12 eV at most, and only a higher one for 25. It found one for 1 of the 2 that had none.", "In 14 random cases with no spin in the narrower cells, VASP's r²SCAN+rVV10 gave the saddles' heights over their two ends within 0.008 eV of this program's on average (1.0% of their mean size), and 0.04 eV at worst."], "outcome": "The top is a saddle that was converged on DFT's forces, with a negative curvature along its mode. DFT relaxations from its two sides gave the structures before and after it. Those could stop at 0.05 eV/Å, so either may be a shelf and no true minimum.", "top_above_the_reactants_eV": {"covered": {"rev-vdW-DF2": 1.82, "r²SCAN+rVV10": 1.95, "optB88-vdW": 1.91, "RPBE": 2.11, "range": "0.29 eV, 15% of their mean size (0.13 eV without RPBE)"}, "clean": {"rev-vdW-DF2": 1.66, "r²SCAN+rVV10": 1.71, "optB88-vdW": 1.83, "RPBE": 2.07}}, "rise_of_the_top_from_the_clean_face_eV": {"rev-vdW-DF2": 2.03, "r²SCAN+rVV10": 2.15, "optB88-vdW": 1.73, "RPBE": 1.68, "range": "0.47 eV, 25% of their mean size (0.42 eV without RPBE)", "signs": "agree"}, "rates": {"about": "By transition-state theory, at kT/h over the highest in free energy of the top and the two sides, with no tunnelling, diffusion or count of equivalent paths. Where two fragments meet, a constant is per site, and is to be multiplied by both coverages. The adsorbate's atoms vibrate harmonically on a rigid slab, with imaginary modes and those under 50 cm⁻¹ raised to that, which understates the entropy of what is loosely bound. They leave out the layer's own vibrations and the entropy of its arrangements. The products apart have no energy here, so no rise to them is counted.", "°C": [200, 300, 400], "forward": {"rev-vdW-DF2_zero_point_change_to_the_top_eV": -0.18, "rev-vdW-DF2_prefactor_over_the_top_at_300_°C_per_s": "6.7e+11", "log10_rate_constant_per_s": {"rev-vdW-DF2": [-5.7, -2.6, -0.4], "r²SCAN+rVV10": [-7.1, -3.8, -1.4], "optB88-vdW": [-6.7, -3.4, -1.1], "RPBE": [-8.8, -5.2, -2.6], "range": [3.1, 2.6, 2.2], "range_without_RPBE": [1.4, 1.2, 1.0]}}}, "in_rev-vdW-DF2": {"apart": {"Rh(acac)(cod)*": "Rh to 1 Rh; C to 1 Rh; O to 1 Rh; Rh to a spectator's O", "O*": "O to 3 Rh"}, "along_the_path": {"before": {"eV_against_the_top_on_the_structures_mesh": -1.23, "parting_C20–H22_Å": 1.1, "forming_H22–O36_Å": 2.16, "bonded": "C to 1 Rh (×2); O to 1 Rh; O to 3 Rh"}, "top": {"eV_against_the_top_on_the_structures_mesh": 0.0, "parting_C20–H22_Å": 1.54, "forming_H22–O36_Å": 1.09, "bonded": "C to 1 Rh (×2); O to 1 Rh; O to 3 Rh"}, "after": {"eV_against_the_top_on_the_structures_mesh": -0.49, "parting_C20–H22_Å": 2.35, "forming_H22–O36_Å": 0.99, "bonded": "C to 1 Rh (×2); O to 1 Rh; O to 2 Rh"}}, "at_the_top": {"bonds_to_the_slab_Å": {"C8–Rh(s)": [2.18], "C10–Rh(s)": [2.23], "O15–Rh(s)": [2.06], "O36–Rh(s)": [2.04, 2.06, 2.32]}, "own_bonds_Å": {"C2–C6": 1.5, "Rh1–O7": 2.06, "C6–O7": 1.26, "C6–C8": 1.46, "C8–C10": 1.49, "C10–C11": 1.51, "Rh1–O15": 2.08, "C10–O15": 1.38, "Rh1–C16": 2.07, "Rh1–C18": 2.22, "C16–C18": 1.44, "C18–C20": 1.43, "C20–C23": 1.5, "Rh1–C26": 2.18, "C23–C26": 1.52, "Rh1–C28": 2.15, "C26–C28": 1.4, "C28–C30": 1.51, "C16–C33": 1.52, "C30–C33": 1.53}, "bader_charge_e": -0.23, "bader_charges_e": {"Rh1": 0.68, "C2": 0.01, "C6": 0.81, "O7": -1.09, "C8": -0.12, "C10": 0.48, "C11": 0.02, "O15": -0.99, "C16": -0.06, "C18": -0.07, "C20": -0.11, "C23": 0.04, "C26": -0.1, "C28": -0.06, "C30": 0.06, "C33": 0.06, "O36": -0.88}, "work_function_eV": {"the_layer_alone": 6.37, "with_it": 4.59}, "wavenumbers_cm-1": "574i 45 60 68 79 94 115 129 151 172 182 184 200 214 232 241 252 257 272 280 297 315 333 338 375 392 400 419 434 443 464 497 530 531 555 571 603 660 677 717 771 789 816 824 837 854 875 889 901 942 952 965 971 981 991 993 999 1001 1008 1008 1032 1074 1094 1112 1160 1165 1171 1185 1194 1224 1275 1283 1316 1328 1339 1341 1342 1353 1358 1383 1401 1404 1415 1416 1425 1428 1454 1486 1504 1547 2882 2897 2912 2923 2927 2936 2957 2962 2991 2997 2999 3012 3018 3026 3032 3034 3051 3061", "to_the_nearest_spectators_Å": ["H9–O(l) 2.32", "H29–O(l) 2.36", "H13–O(l) 2.46"], "structure_Å": "Rh1 0.00 0.00 2.94; C2 -2.52 3.52 3.27; H3 -2.85 3.35 4.31; H4 -1.70 4.25 3.28; H5 -3.37 3.92 2.70; C6 -2.04 2.20 2.74; O7 -0.85 1.88 3.03; C8 -3.01 1.35 2.05; H9 -4.02 1.70 2.26; C10 -2.92 -0.14 2.06; C11 -3.66 -0.89 3.15; H12 -3.14 -0.70 4.10; H13 -3.65 -1.97 2.95; H14 -4.70 -0.54 3.24; O15 -1.65 -0.67 1.87; C16 0.67 0.44 4.85; H17 0.04 1.27 5.19; C18 1.76 0.86 4.00; H19 1.85 1.93 3.81; C20 2.88 0.03 3.67; H21 3.89 0.41 3.90; H22 3.27 0.55 2.27; C23 2.67 -1.44 3.53; H24 3.43 -1.86 2.84; H25 2.86 -1.97 4.49; C26 1.29 -1.76 2.99; H27 1.30 -2.19 1.98; C28 0.11 -2.00 3.72; H29 -0.67 -2.56 3.19; C30 -0.02 -1.95 5.22; H31 -1.09 -1.86 5.46; H32 0.32 -2.90 5.67; C33 0.74 -0.75 5.80; H34 1.79 -1.01 6.00; H35 0.31 -0.45 6.76; O36 3.73 0.92 1.35; Rh(s) -2.69 1.82 -0.06; Rh(s) -4.00 -0.49 0.14; Rh(s) -1.37 -0.51 -0.16; Rh(s) 5.29 1.82 -0.12; Rh(s) 3.92 -0.55 -0.09; Rh(s) 2.55 1.77 -0.08; O(l) -5.30 3.31 1.19; O(l) -1.32 -3.50 1.13; O(l) -4.04 -3.61 1.15"}}, "notes": ["Some of the clean face's values are from a cell of another width.", "The two faces' tops are bound in unlike ways, so their difference includes a change of path."], "run_times": ["a search for a fragment's layers with the learned potential PET-MAD (133 atoms): 1,316 s on 16 vCPUs (AMD EPYC).", "anneals by molecular dynamics, and relaxations with a learned potential, and not DFT (112 atoms): 91 s on one shared H100.", "relaxations with a learned potential, and not DFT (112 atoms): 1 s on one shared H100.", "rev-vdW-DF2 relaxation of a slab in our DFT code, 5 runs (112 atoms): 83 to 119 s each on 16 vCPUs (AMD EPYC).", "rev-vdW-DF2 single point on a slab in our DFT code, with a search for lower electronic states, 4 runs (112 to 148 atoms): 72 to 1,064 s each on 16 vCPUs (AMD EPYC).", "a search for a fragment's poses with the learned potential PET-MAD (135 atoms): 2,110 s on 16 vCPUs (AMD EPYC).", "a search for a step's saddles with the learned potential PET-MAD, 2 runs (136 to 148 atoms): 2,745 to 2,971 s each on 16 vCPUs (AMD EPYC, Intel Xeon).", "a search for a fragment's poses among spectators with the learned potential PET-MAD (147 atoms): 2,195 s on 16 vCPUs (AMD EPYC).", "rev-vdW-DF2 search for a saddle and its ends in our DFT code, with the learned potential PET-MAD choosing the steps (148 atoms): 6,936 s on 16 vCPUs (Intel Xeon).", "r²SCAN+rVV10 single point on a slab in our DFT code, with a search for lower electronic states, 2 runs (112 to 148 atoms): 408 to 686 s each on 16 vCPUs (AMD EPYC).", "optB88-vdW single point on a slab in our DFT code, with a search for lower electronic states, 2 runs (112 to 148 atoms): 104 to 328 s each on 16 vCPUs (AMD EPYC, Intel Xeon).", "RPBE single point on a slab in our DFT code, with a search for lower electronic states, 2 runs (112 to 148 atoms): 100 to 260 s each on 16 vCPUs (AMD EPYC).", "rev-vdW-DF2 force constants of an adsorbate by finite differences in our DFT code, 6 runs (148 atoms): 1,841 to 2,684 s each on 16 vCPUs (AMD EPYC, Intel Xeon)."]}